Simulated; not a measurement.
{"formula": "Rh5CuGa4", "space_group": "P4/mmm", "property": "optical response and colour of a metal", "method": {"name": "r²SCAN", "program": "dft", "known_error": "In our tests on 21 metals, its reflectance near 633 nm missed the measured one by 4 percentage points in the median, but by 19 to 28 in copper, TiN and AuAl₂, and in an earlier test by 38 in VN."}, "notes": ["The spectrum is that of independent particles, without local fields or spin–orbit coupling. The free electrons' damping isn't calculated, but taken as 0.1 eV. The transitions between bands are smeared by 0.1 eV, and their lifetimes, which would smooth peaks and dips, are left out.", "A reflectance is a flat surface's at normal incidence, and the colour is that of its mirror reflection in daylight. They and ε are means over polarisations. The film is free-standing and has that mean ε, and the sunlight is AM1.5G. The sphere is far smaller than the wavelength, and a value for a range is a mean over photon energy.", "The lowest plasmon is taken as the first energy at which ε₁ rises through zero with an ε₂ under 2, or under 5 if that zero is sharp. The strongest peak of energy loss can lie far higher. Over 8 eV ε₁ often grazes zero, so the plasmon can be many eV wide, and another zero could have counted. Its energy hasn't been tested against measurement."], "structure": {"cell": {"a": 2.996, "c": 14.881}, "sites": [["Rh", "1a", 0, 0, 0], ["Rh", "2g", 0, 0, 0.1996], ["Rh", "2g", 0, 0, 0.3984], ["Cu", "1d", 0.5, 0.5, 0.5], ["Ga", "2h", 0.5, 0.5, 0.1021], ["Ga", "2h", 0.5, 0.5, 0.3075]], "relaxed_in": "r²SCAN", "starting_structure": "a calculated one from the Open Quantum Materials Database"}, "values": {"unscreened_plasma_energy_of_free_electrons_eV": 4.26, "least_unscreened_plasma_energy_over_polarisations_eV": 3.67, "polarisation_of_plasmon_and_onset": "across c", "lowest_plasmon_eV": 19.53, "interband_onset_eV": null, "reflectance_percent": {"450 nm": 50, "550 nm": 49, "633 nm": 52, "650 nm": 52}, "permittivity_at_633_nm": {"ε1": 0.65, "ε2": 19}, "interband_ε2": {"0.5 eV": 39, "0.75 eV": 30, "1 eV": 25, "1.25 eV": 26, "1.5 eV": 23, "2 eV": 18, "3 eV": 13, "5 eV": 4.9}, "colour_CIELAB": {"L*": 76, "a*": 2, "b*": 0, "C*": 2}, "sunlight_absorbed_by_an_opaque_piece_percent": 44, "daylight_through_a_10_nm_film_percent": 26, "width_of_hyperbolic_range_eV": 0.0, "absorption_of_a_small_sphere_in_water_um2_per_um3": {"400 to 700 nm": 16, "700 to 1350 nm": 5.7}, "mean_interband_ε2_from_800_to_2500_nm": 28}, "ground_state": {"method": "r²SCAN", "program": "dft", "energy_above_hull_meV_per_atom": 42, "magnetic_order": "none"}, "notes_on_the_results": {"notes": ["The free electrons' plasma energy is 4.26 eV (4.5 across c and 3.7 along c). The plasmon is given for light polarised across c, where the crystal conducts best. That polarisation's ε₁ first rises through zero at 1.13 eV, but with an ε₂ of 25 that is too damped to count as a plasmon. The lowest zero that is sharp, or has little loss, is the plasmon at 19.53 eV.", "For light polarised across c, the ε₂ of the transitions between bands is already over 1 at 0.3 eV, the lowest energy that is looked at, so no onset is given. A clear window, in which it stays under 1 just above the plasmon, is looked for only where the plasmon lies under 5 eV.", "At 633 nm, by axis, ε is 1.1 + 20i across c and −0.16 + 16i along c. Depending on the polarisation, it reflects 53% across c and 50% along c, a contrast of 2 points by the unrounded values.", "Between 0.5 and 5 eV, a small sphere of it in water absorbs with its most prominent peak at 4.52 eV, where its cross-section for each volume is 60 μm² per μm³ and ε is −0.23 + 6.2i for the polarisation that absorbs most. The sphere's plasmon needs ε₁ near −3.5 and a small ε₂.", "From 1.19 eV to 1.98 eV, ε₁ is negative for one polarisation and positive for another, and that is the widest of several such stretches. But to count as hyperbolic it has to be larger in size than ε₂ in both, and no such range is 0.05 eV wide. Within that stretch it comes nearest at 1.41 eV, where ε is 2.2 + 24i across c and −2.4 + 26i along c."]}, "run_times": {"this_property": ["r²SCAN single point with independent-particle optics (10 atoms, 400 k-points, 148 bands, k·p interpolation between the k-points): 2.2 min on 4 vCPUs (AMD EPYC)."]}}